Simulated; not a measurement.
{"formula": "PrNdO2Br2", "space_group": "P4mm", "property": "effective masses", "method": {"name": "r²SCAN+rVV10 without spin–orbit coupling or phonons, as the bare bands' conductivity masses, averaged over each edge's carriers at 300 K", "program": "Our DFT code and BoltzTraP2 26.3.1", "known_error": "We have no test with 4f electrons in the core, and in our tests against HSE06 with spin–orbit coupling, r²SCAN's mean masses were 8% off for the electrons of 12 semiconductors and 13% off for the holes of nine, which were mostly too light."}, "notes": ["A carrier's mass is the harmonic mean over directions.", "The distance to the next band is the least at one k-point, among the states within 0.1 eV of the edge.", "Real 4f levels, which are left out, can lie within the gap, and then take the place of a band edge.", "The remaining notes are on the crystal's structure and ground state.", "Pr and Nd are calculated as trivalent, with their 4f electrons held in the core, so those moments and levels are left out. Their PAW files are pslibrary's, regenerated with an added f projector that was set by agreement with VASP.", "Pr's filled 4f level can really lie above the anions' bands, and narrow the gap greatly.", "The gap in r²SCAN+rVV10 is usually too narrow, unless a real 4f level lies inside it."], "caution": "The crystal's structure or ground state is in some doubt; see the notes after the results.", "values": {"electron_mass_mₑ": 0.5, "electron_masses_by_direction_mₑ": {"in the ab plane": 0.42, "along c": 0.82}, "electron_density_of_states_mass_mₑ": 0.52, "effective_density_of_conduction_states_at_300_K_per_cm3": 9.4e+18, "conduction_bottom_at": "Γ", "distance_to_the_next_conduction_band_eV": 0.1, "hole_mass_mₑ": 1.5, "hole_masses_by_direction_mₑ": {"in the ab plane": 1.6, "along c": 1.3}, "hole_density_of_states_mass_mₑ": 2.9, "effective_density_of_valence_states_at_300_K_per_cm3": 1.3e+20, "valence_top_at": "Γ", "distance_to_the_next_valence_band_eV": 0.0}, "structure": {"cell": {"a": 4.081, "c": 7.396}, "sites": [["Pr", "1a", 0, 0, 0], ["Nd", "1b", 0.5, 0.5, 0.3199], ["O", "2c", 0.5, 0, 0.1627], ["Br", "1a", 0, 0, 0.5234], ["Br", "1b", 0.5, 0.5, 0.7982]], "relaxed_in": "r²SCAN+rVV10", "starting_structure": "a calculated one from the Open Quantum Materials Database"}, "ground_state": {"method": "r²SCAN+rVV10", "program": "our DFT code", "energy_above_hull_meV_per_atom": 1, "magnetic_order_without_4f_moments": "none"}, "notes_on_the_results": {"notes": ["Two bands meet at the valence top, to within 5 meV.", "The remaining notes are on the crystal's structure and ground state.", "The crystal's strongest bonds, judged by their lengths, formed layers before its relaxation, and now form a three-dimensional network."]}, "run_times": {"this_property": ["Our DFT code, r²SCAN+rVV10 single point with band energies (6 atoms, 64 k-points, bands at 50 k-points): 8 s on 4 vCPUs (Intel Xeon).", "Our DFT code, r²SCAN+rVV10 single point with band energies, 5 runs (6 atoms, 64 k-points): from 4 s (bands at 232 k-points) to 10 s (bands at 320 k-points) on 16 vCPUs, summing to 37 s.", "BoltzTraP2, band interpolation and Boltzmann transport (6 atoms, 6 bands, 723 irreducible k-points): 39 s on 4 vCPUs (Intel Xeon).", "Together these used 13 vCPU-minutes."]}}